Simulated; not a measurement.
{"material": "ReBe2", "space_group": "P6_3/mmc (194)", "method": "Plane-wave PAW DFT in our DFT code, on a perfect, fully ordered crystal, which may really be disordered, or stable only at another pressure or temperature. The main method, r²SCAN, relaxed it at 0 K within its space group, and searched its primitive cell for a lower electronic or magnetic state. Its Fermi surface is in r²SCAN, PBEsol, LAK (the meta-GGA of Lebeda, Aschebrock and Kümmel), HSE06 and r²SCAN with spin–orbit coupling, all from that structure and any moments, with no further search. Spin–orbit coupling is left out unless it's named. The interpolated bands were cut into sheets at a row of energies, for a thermal mean at 295 K, and Chambers's formula was summed over the electrons' semiclassical orbits on them, without magnetic breakdown. Except in any section on phonons, the scattering isn't calculated. Every state is assumed to have either the same mean free path λ or the same relaxation time, whose size then cancels from the weak-field Hall coefficient. In r²SCAN with spin–orbit coupling the sheets are the program's coarser ones, since the run with the usual ones failed. The Hall tensors for assumed scattering in r²SCAN with spin–orbit coupling, at 295 K, and any bands' parts of them, come instead from further runs, in which our own code summed the weak-field limit of Chambers's formula over the sheets' triangles, with no orbits. Those sheets were cut at the usual accuracy, though in r²SCAN with spin–orbit coupling without the program's optional refinement.", "definitions": "The Hall tensor R is that of E = (R B) × J, and is negative for electrons. Its mean is a third of its trace. The Hall density is 1/|eR|, from that mean, and counts the carriers only for a single round pocket. ρλ is the resistivity times an equal path, and its mean is that of the mean conductivity. The Hall mobility is the size of the mean R over the mean resistivity, so in an anisotropic metal it mixes directions. It's left out where the anisotropy is extreme, or puts it above the mobility for every choice of axes. The ballistic conductance is per area of the named plane. x lies along a, y in the plane of a and b, and z at right angles to both.", "tests": "Our tests, as shares of a Hall tensor's largest component (or of 0.5e-10 m³/C, if that is more), for assumed scattering: in the main method, finer meshes and sheets moved about 4,000 metals' tensors at 0 K by a median 0.3%, about one in 100 by over 10%, and the worst by 56%. Our own sum over the triangles stands in for the orbits where the usual sheets failed, where ρλ differs over tenfold between directions, or where the tensors at 0 and 295 K lie very far apart. In PBEsol, VASP with BoltzTraP2 repeated 131 cells of up to 8 atoms within a median 2.5% for equal paths and 5% for equal times, though a tenth were over about 20% off, and the worst 73%. The finer settings moved the mean transverse magnetoresistance at 100 T nm by a median 0.3% of itself and up to 20%, where it's over 0.001%. HSE06's k-mesh is twice as coarse as the others', and neither it nor the phonons' meshes were tested.", "lab_check": "Our Hall coefficients missed their lab check, which was fixed beforehand for equal paths. In 15 nonmagnetic compounds at room temperature, two of them silicides and none an aluminide, the main method's differed from the measured ones by a median 59%, with one sign wrong, and 5 of 14 elements' signs were wrong too. For equal times the compounds' differed by 57%, with no sign wrong. With the phonons' own scattering they differed by 39%, with no sign wrong, in the 14 that gave a value. Most of the measurements are of films or were read off figures, and three doubtful ones were left out. Other studies of three of our worst misses, which we looked for only afterwards, differ from those used by up to tenfold and lie nearer to ours, so these figures may overstate our errors up to twofold.", "series": ["Crystals in P6_3/mmc with 2+6 Be and 4 X in the primitive cell: Hall coefficients"], "doubts": ["Some of these results are doubtful; see the notes after them."], "with_the_phonons'_scattering": "Its phonons weren't calculated, so its stability is unchecked too.", "Hall_coefficient_at_295_K_for_assumed_scattering_1e-10_m3_C": {"r²SCAN": {"equal_mean_free_paths": {"field along a": 0.392, "field along c": -2.76, "mean": -0.66}, "equal_relaxation_times": {"field along a": 0.13, "field along c": -2.27, "mean": -0.671}}, "PBEsol": {"equal_mean_free_paths": {"field along a": 0.368, "field along c": -2.82, "mean": -0.693}, "equal_relaxation_times": {"field along a": 0.085, "field along c": -2.33, "mean": -0.719}}, "LAK": {"equal_mean_free_paths": {"field along a": 0.444, "field along c": -2.52, "mean": -0.545}, "equal_relaxation_times": {"field along a": 0.192, "field along c": -2.0, "mean": -0.54}}, "HSE06": {"equal_mean_free_paths": {"field along a": 0.344, "field along c": -2.55, "mean": -0.622}, "equal_relaxation_times": {"field along a": 0.172, "field along c": -2.15, "mean": -0.601}}, "r²SCAN with spin–orbit coupling": {"equal_mean_free_paths": {"field along a": 0.872, "field along c": -2.39, "mean": -0.215}, "equal_relaxation_times": {"field along a": 0.712, "field along c": -2.34, "mean": -0.305}}}, "its_mean_for_equal_paths": {"sign": "All 5 methods with a value have it negative, though they share that assumption.", "range_across_methods_1e-10_m3_C": 0.478, "as_percent_of_their_mean_size": 87.0}, "from_that_mean": {"r²SCAN": {"sign": "as of electrons", "Hall_density_1e22_per_cm3": 9.46, "Hall_density_per_atom": 0.921, "Hall_mobility_for_each_nm_of_path_cm2_V_s": 0.692}, "PBEsol": {"sign": "as of electrons", "Hall_density_1e22_per_cm3": 9.0, "Hall_density_per_atom": 0.877, "Hall_mobility_for_each_nm_of_path_cm2_V_s": 0.725}, "LAK": {"sign": "as of electrons", "Hall_density_1e22_per_cm3": 11.4, "Hall_density_per_atom": 1.11, "Hall_mobility_for_each_nm_of_path_cm2_V_s": 0.575}, "HSE06": {"sign": "as of electrons", "Hall_density_1e22_per_cm3": 10.0, "Hall_density_per_atom": 0.977, "Hall_mobility_for_each_nm_of_path_cm2_V_s": 0.657}}, "by_band_in_r²SCAN_for_equal_paths": {"about": "The bands near the Fermi level, upwards in energy, but for those with next to no part. Two that a screw axis sticks together on a face of the zone count as one.", "bands": [{"percent_of_the_conductivity": 40.7, "part_of_the_mean_Hall_coefficient_1e-10_m3_C": 1.09}, {"percent_of_the_conductivity": 54.4, "part_of_the_mean_Hall_coefficient_1e-10_m3_C": -1.11}, {"percent_of_the_conductivity": 4.9, "part_of_the_mean_Hall_coefficient_1e-10_m3_C": -0.64}]}, "magnetoresistance": {"about": "The rise of the resistivity in a field, in % and to no finer than 0.001, for equal paths. It depends only on the field times the path. A mean is over fields and currents along x, y and z. These values have no lab check.", "transverse_mean": {"r²SCAN": {"100 T nm": 1.2, "1000 T nm": 38.0}, "PBEsol": {"100 T nm": 1.2, "1000 T nm": 38.0}, "LAK": {"100 T nm": 1.2, "1000 T nm": 37.0}, "HSE06": {"100 T nm": 1.2, "1000 T nm": 38.0}, "r²SCAN with spin–orbit coupling": {"100 T nm": 1.1, "1000 T nm": 36.0}}, "longitudinal_mean": {"r²SCAN": {"100 T nm": 0.61, "1000 T nm": 14.0}, "PBEsol": {"100 T nm": 0.6, "1000 T nm": 14.0}, "LAK": {"100 T nm": 0.61, "1000 T nm": 14.0}, "HSE06": {"100 T nm": 0.63, "1000 T nm": 14.0}, "r²SCAN with spin–orbit coupling": {"100 T nm": 0.41, "1000 T nm": 11.0}}, "in_r²SCAN_at_100_T_nm": {"field along x": {"current along x": 0.73, "current along y": 1.4, "current along z": 1.2}, "field along y": {"current along x": 1.4, "current along y": 0.72, "current along z": 1.2}, "field along z": {"current along x": 1.0, "current along y": 1.0, "current along z": 0.38}}}, "Fermi_surface": {"r²SCAN": {"rho_lambda_1e-16_ohm_m2": {"along a": 11.1, "along c": 7.46, "mean": 9.54}, "mean_speed_1e5_m_s": 6.48, "ballistic_conductance_1e15_S_m2": {"(0001)": 0.881, "(10-10)": 0.706, "(11-20)": 0.706, "(10-11)": 0.766}}, "PBEsol": {"rho_lambda_1e-16_ohm_m2": {"along a": 11.1, "along c": 7.49, "mean": 9.56}, "mean_speed_1e5_m_s": 6.15, "ballistic_conductance_1e15_S_m2": {"(0001)": 0.878, "(10-10)": 0.706, "(11-20)": 0.706, "(10-11)": 0.764}}, "LAK": {"rho_lambda_1e-16_ohm_m2": {"along a": 11.0, "along c": 7.48, "mean": 9.48}, "mean_speed_1e5_m_s": 6.69, "ballistic_conductance_1e15_S_m2": {"(0001)": 0.879, "(10-10)": 0.712, "(11-20)": 0.712, "(10-11)": 0.772}}, "HSE06": {"rho_lambda_1e-16_ohm_m2": {"along a": 10.9, "along c": 7.5, "mean": 9.47}, "mean_speed_1e5_m_s": 7.31, "ballistic_conductance_1e15_S_m2": {"(0001)": 0.878, "(10-10)": 0.716, "(11-20)": 0.716, "(10-11)": 0.773}}, "r²SCAN with spin–orbit coupling": {"rho_lambda_1e-16_ohm_m2": {"along a": 11.4, "along c": 8.2, "mean": 10.1}, "mean_speed_1e5_m_s": 6.05, "ballistic_conductance_1e15_S_m2": {"(0001)": 0.809, "(10-10)": 0.685, "(11-20)": 0.684, "(10-11)": 0.728}}}, "at_0_K": {"Hall_coefficient_1e-10_m3_C": {"r²SCAN": {"equal_mean_free_paths": {"field along a": 0.522, "field along c": -2.86, "mean": -0.604}, "equal_relaxation_times": {"field along a": 0.146, "field along c": -2.27, "mean": -0.66}}}, "largest_change_of_a_component_with_finer_meshes_and_sheets_in_r²SCAN": {"equal_mean_free_paths": {"1e-10_m3_C": 0.002, "percent_of_the_largest_component": 0.1}, "equal_relaxation_times": {"1e-10_m3_C": 0.004, "percent_of_the_largest_component": 0.2}}}, "copper_calculated_likewise": {"Hall_coefficient_at_295_K_1e-10_m3_C": {"with_the_phonons'_scattering": {"r²SCAN": -0.399, "PBEsol": -0.389, "RPBE": -0.477}, "equal_mean_free_paths": {"r²SCAN": -0.357, "PBEsol": -0.358, "LAK": -0.35, "HSE06": -0.375}, "equal_relaxation_times": {"r²SCAN": -0.452, "PBEsol": -0.453, "LAK": -0.444, "HSE06": -0.472}}, "transverse_magnetoresistance_at_100_T_nm_percent": {"r²SCAN": 0.027, "PBEsol": 0.027, "LAK": 0.027, "HSE06": 0.028}}, "structure_in_r²SCAN": {"conventional_cell": {"lengths_A": [4.3567, 4.3567, 7.1087], "angles_deg": [90.0, 90.0, 120.0]}, "primitive_vectors_A": [[4.3567, 0.0, 0.0], [-2.1783, 3.773, 0.0], [0.0, 0.0, 7.1087]], "fractional_sites": [["Re", 0.3333, 0.6667, 0.0618], ["Re", 0.6667, 0.3333, 0.5618], ["Re", 0.6667, 0.3333, 0.9382], ["Re", 0.3333, 0.6667, 0.4382], ["Be", 0.0, 0.0, 0.0], ["Be", 0.0, 0.0, 0.5], ["Be", 0.8309, 0.6618, 0.25], ["Be", 0.3382, 0.1691, 0.25], ["Be", 0.8309, 0.1691, 0.25], ["Be", 0.1691, 0.3382, 0.75], ["Be", 0.6618, 0.8309, 0.75], ["Be", 0.1691, 0.8309, 0.75]]}, "notes_on_the_results": {"doubts": ["In HSE06 the program warned of a possible lower state, with a gap or unpaired spins, though true metals can get that warning too. None was searched for.", "In r²SCAN its bands' parts of the mean Hall coefficient for equal paths nearly cancel, so unequal scattering could change even its sign."]}, "run_times": ["r²SCAN relaxation of the crystal, with a search for lower electronic states, in our DFT code (12 atoms): 59 s on 32 vCPUs (Intel Xeon).", "r²SCAN Fermi sheets at 295 K, with their orbits in a magnetic field, in our DFT code (12 atoms): 286 s on 16 vCPUs (Intel Xeon).", "r²SCAN Fermi sheets at 0 K, with their orbits in a magnetic field, in our DFT code, 2 runs (12 atoms): 48 to 76 s each on 16 vCPUs (Intel Xeon).", "PBEsol Fermi sheets at 295 K, with their orbits in a magnetic field, in our DFT code (12 atoms): 333 s on 16 vCPUs (AMD EPYC 9755).", "LAK Fermi sheets at 295 K, with their orbits in a magnetic field, in our DFT code (12 atoms): 153 s on 16 vCPUs (Intel Xeon).", "HSE06 Fermi sheets at 295 K, with their orbits in a magnetic field, in our DFT code (12 atoms): 407 s on 16 vCPUs (AMD EPYC 9755).", "r²SCAN with spin–orbit coupling Fermi sheets at 295 K, with their orbits in a magnetic field, in our DFT code, in which at least one calculation stopped for want of memory: 85 s on 16 vCPUs (Intel Xeon).", "r²SCAN with spin–orbit coupling Fermi sheets at 295 K, with their orbits in a magnetic field, in our DFT code (12 atoms): 55 s on 16 vCPUs (AMD EPYC 9755).", "r²SCAN with spin–orbit coupling Fermi sheets at 295 K, for the sum over their triangles, in our DFT code (12 atoms): 122 s on 16 vCPUs (Intel Xeon)."]}